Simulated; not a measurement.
{"formula": "Hf2NbIr", "space_group": "P4/mmm", "property": "plasma frequency and Fermi velocity", "method": {"name": "r²SCAN", "program": "The DFT code and BoltzTraP2 26.3.1", "known_error": "In our tests on 28 metals, its plasma frequencies missed the measured ones by 13% in the median and were mostly too high, most of all in the magnets Fe and FeSn, at 1.7 and 2.6 times the measured."}, "notes": ["BoltzTraP2 interpolated the bands from 330 irreducible k-points. The sums over the Fermi surface are at 300 K, without spin–orbit coupling. The plasma frequency is Drude's, unscreened. All electrons are taken to have one mean free path λ, which isn't calculated. Correlations that make electrons heavier are left out.", "These are the figures of the magnetic order that is given, and can change much with that order."], "caution": "The crystal's structure or ground state is in some doubt; see the notes after the results.", "values": {"plasma_frequency_eV": 4.77, "rms_fermi_velocity_1e5_m_per_s": 4.18, "resistivity_times_mean_free_path_1e-16_ohm_m2": 10.1, "lowest_plasma_frequency_eV": 3.3, "highest_plasma_frequency_eV": 5.36, "resistivity_times_mean_free_path_along_best_axis_1e-16_ohm_m2": 8.1, "resistivity_times_mean_free_path_along_worst_axis_1e-16_ohm_m2": 19.6}, "structure": {"cell": {"a": 3.281, "c": 6.884}, "sites": [["Hf", "2g", 0, 0, 0.2646], ["Nb", "1c", 0.5, 0.5, 0], ["Ir", "1d", 0.5, 0.5, 0.5]], "relaxed_in": "r²SCAN", "starting_structure": "a calculated one from the Alexandria database"}, "ground_state": {"method": "r²SCAN", "program": "dft", "energy_above_hull_meV_per_atom": 97, "magnetic_order": "antiferromagnetic", "kind_of_order_is_decided_in_this_method": false}, "notes_on_the_results": {"notes": ["The plasma frequency is 5.36 eV in the ab plane and 3.30 along c, with a root mean square of 4.77. On their own k-mesh, these sums have 0.92 states per eV and atom at the Fermi level.", "The resistivity times λ is 8.10 × 10⁻¹⁶ Ω m² in the ab plane and 19.6 along c, with a harmonic mean of 10.1.", "The remaining notes are on the crystal's structure and ground state.", "The magnetic order is undecided, since the lowest states are too close to rank with confidence. Only some starts reach its moments, and DFT often gives such a metal moments that the real one lacks, so this one's may not be real."]}, "run_times": {"this_property": ["r²SCAN single point with band energies, 5 runs (8 atoms, 1,372 k-points, spin-polarised): from 30 s (bands at 144 k-points) to 73 s (bands at 320 k-points) on 16 vCPUs (AMD EPYC), summing to 3.6 min.", "BoltzTraP2, band interpolation and Boltzmann transport, 3 runs (8 atoms, 20 bands): from 10 s (60 irreducible k-points) to 10 s (330 irreducible k-points) on 4 vCPUs (AMD EPYC), summing to 30 s.", "Together these used 60 vCPU-minutes."]}}